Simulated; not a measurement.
{"material": "amorphous Co₇₅B₁₅Fe₁₀", "nominal_atomic_percent": {"B": 15.0, "Co": 75.0, "Fe": 10.0}, "how_its_cells_were_made": "The learned potential PET-OMat-S 1.0 cooled 4 melts of about 100 atoms (starting temperature 2600 to 3100 K) at 72 to 260 K/ps, with its pressure corrected to DFT's, to 45% of their starting temperature, and then to 300 K in a few ps. VASP, in r²SCAN at one k-point, with collinear spin from a ferromagnetic start, then relaxed each glass's atoms and volume at 0 K. So fast a quench leaves more disorder than a real glass has, and the composition may really crystallise or unmix.", "cell": "Number 3 of 4. One cell's values scatter about the glass's.", "atoms_in_the_cell": {"B": 15, "Co": 75, "Fe": 10}, "structure": {"method": "A learned potential's quench, relaxed in r²SCAN by VASP.", "cubic_cell_side_angstrom": 10.076, "positions_angstrom": {"B": [[5.29, 2.07, 8.64], [1.98, 5.88, 1.03], [0.2, 2.61, 6.75], [5.19, 4.75, 9.12], [1.71, 8.77, 0.31], [5.93, 2.72, 5.54], [2.62, 4.46, 3.91], [8.33, 8.92, 2.36], [8.8, 9.78, 9.39], [1.21, 7.44, 1.32], [9.39, 7.76, 6.32], [3.8, 4.75, 6.7], [5.27, 6.8, 1.65], [6.36, 1.61, 10.06], [9.83, 4.13, 2.2]], "Co": [[9.68, 2.54, 3.32], [9.45, 3.64, 8.38], [8.52, 4.38, 0.54], [4.59, 5.47, 4.82], [3.96, 7.3, 6.18], [6.45, 6.25, 3.34], [9.52, 8.41, 0.75], [5.11, 6.85, 9.61], [5.23, 8.74, 1.13], [1.65, 4.01, 7.08], [2.25, 5.65, 5.54], [3.76, 9.76, 2.89], [1.25, 2.25, 8.71], [3.56, 3.47, 8.43], [6.13, 4.96, 1.15], [6.45, 8.77, 3.17], [5.74, 3.69, 3.24], [3.54, 8.41, 8.87], [9.29, 1.31, 5.46], [8.16, 9.35, 6.85], [1.45, 2.95, 4.71], [0.89, 0.35, 4.22], [3.83, 3.24, 5.34], [9.23, 6.2, 9.25], [10.05, 5.91, 1.43], [1.74, 7.62, 7.0], [3.05, 1.02, 4.66], [3.26, 7.49, 1.14], [8.58, 1.75, 9.86], [7.27, 8.35, 9.18], [0.68, 0.49, 0.26], [4.92, 3.01, 0.57], [7.32, 7.2, 1.19], [8.1, 4.65, 3.03], [1.31, 4.61, 9.53], [5.2, 0.0, 9.38], [6.84, 0.48, 5.58], [4.38, 7.53, 3.5], [5.55, 3.76, 7.23], [0.24, 2.76, 0.84], [1.7, 1.45, 2.33], [8.52, 6.21, 5.14], [6.74, 4.7, 5.27], [7.59, 0.73, 3.29], [3.61, 5.04, 0.27], [7.69, 2.52, 6.85], [2.63, 2.55, 0.47], [7.58, 2.69, 4.38], [1.39, 7.06, 9.37], [3.36, 1.12, 8.62], [3.14, 0.1, 0.68], [8.8, 9.05, 4.45], [5.68, 8.74, 7.36], [0.35, 5.08, 3.92], [1.57, 9.64, 8.46], [7.05, 5.76, 9.2], [0.1, 5.91, 7.1], [1.43, 9.06, 2.41], [2.5, 8.55, 4.69], [3.21, 9.58, 6.75], [1.77, 4.15, 2.1], [7.75, 7.1, 7.3], [5.34, 1.45, 4.06], [6.41, 7.54, 5.32], [7.87, 4.84, 7.26], [4.86, 1.35, 6.72], [9.71, 8.31, 8.3], [7.04, 0.74, 8.26], [5.39, 1.02, 1.76], [5.6, 6.1, 7.27], [9.55, 0.48, 2.18], [0.52, 9.42, 6.23], [1.79, 1.35, 6.58], [9.32, 3.9, 5.58], [8.87, 7.1, 3.01]], "Fe": [[3.09, 5.97, 8.17], [7.35, 2.59, 1.73], [0.53, 7.37, 4.74], [7.34, 9.98, 0.86], [4.83, 9.37, 5.07], [9.59, 0.89, 7.85], [6.95, 3.38, 9.16], [2.1, 6.55, 3.13], [3.63, 2.63, 2.83], [4.07, 5.25, 2.53]]}}, "density": {"method": "The volume that VASP's r²SCAN gave after the learned potential's quench.", "known_error": "Against 31 measured amorphous metals it was 3% high on average, and its root-mean-square error in a change was 9%.", "g_per_cm3": 8.34}}